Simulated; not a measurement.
{"formula": "PdVS2", "space_group": "R3m", "property": "electric field gradients and quadrupole couplings", "method": {"name": "r²SCAN", "program": "dft", "known_error": "In our tests on 74 crystals, 83 quadrupole couplings of various elements lay typically 10% from the measured ones, and within 25% four times in five, though small ones can be far off."}, "notes": ["The gradients are for atoms at rest. Vzz is the tensor's principal value of largest size. A coupling is the size of eQVzz/h, for the isotope's tabulated quadrupole moment Q (Stone, IAEA, INDC(NDS)-0833, 2021). A site's number counts its element's sites in the structure's order."], "caution": "Some of these results are doubtful; see the notes after them.", "values": {"sites": {"Pd": {"Vzz_1e21_V_per_m2": null}, "V": {"Vzz_1e21_V_per_m2": -1.15, "asymmetry": 0.0, "Vzz_axis": "along c", "isotope": "51V", "quadrupole_coupling_size_MHz": 1.45, "highest_NQR_line_MHz": 0.31}, "S1": {"Vzz_1e21_V_per_m2": 1.91, "asymmetry": 0.0, "isotope": "33S", "quadrupole_coupling_size_MHz": 3.2, "highest_NQR_line_MHz": 1.6}, "S2": {"Vzz_1e21_V_per_m2": 0.86, "asymmetry": 0.0, "isotope": "33S", "quadrupole_coupling_size_MHz": 1.44, "highest_NQR_line_MHz": 0.718}}}, "structure": {"cell": {"a": 3.288, "c": 20.07}, "sites": [["Pd", "3a", 0, 0, 0], ["V", "3a", 0, 0, 0.1425], ["S", "3a", 0, 0, 0.7414], ["S", "3a", 0, 0, 0.8817]], "relaxed_in": "r²SCAN", "starting_structure": "a calculated one from the Alexandria database"}, "ground_state": {"method": "r²SCAN", "program": "dft", "energy_above_hull_meV_per_atom": 146, "magnetic_order": "none"}, "notes_on_the_results": {"notes": ["In 10²¹ V/m², Vzz comes out as −2.22 (asymmetry 0.00) at Pd. That isn't given as a value, since it's what is left of large parts that cancel, on which our codes have disagreed.", "By Löwdin's projections, V's d orbitals hold 3.95 electrons, and dxy + dx²−y² − (dxz + dyz)/2 − dz² is +0.08, with z along the axis of Vzz. These counts move charge from anions to cations, so they compare only between sites with like neighbours, and to about 0.03 electron. A positive imbalance makes Vzz more positive, but uneven p orbitals, which aren't counted, often outweigh it.", "At S1 and S2, a coarser mesh of k-points may change the gradient by up to a quarter, or by 0.04 × 10²¹ V/m² where it is small.", "The remaining notes are on the crystal's structure and ground state.", "Another structure of this formula, one from OQMD in space group P6_3/mmc, lies 54 meV per atom below the crystal."]}, "run_times": {"this_property": ["r²SCAN single point with electric field gradients (4 atoms, 17,150 k-points): 51 s on 16 vCPUs (Intel Xeon).", "r²SCAN single point with electric field gradients (4 atoms, 6,250 k-points): 59 s on 4 vCPUs (Intel Xeon).", "r²SCAN single point (4 atoms, 3,200 k-points): 51 s on 4 vCPUs (Intel Xeon).", "Together these used 21 vCPU-minutes."]}}